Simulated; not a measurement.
{"formula": "MgNi2Sn4", "space_group": "R-3m", "property": "Bader charges", "method": {"name": "r²SCAN, with Bader's analysis of the density", "program": "our DFT code", "known_error": "In our tests on over 100 crystals, our DFT code's and VASP's mean charges of an element differed by 0.01 e in the median, and by about 0.3 e at most, in perchlorates, where our DFT code's match a calculation with all the electrons."}, "notes": ["Sites are numbered by element in the order of the structure's list, and are given only where an element's atoms differ by 0.05 e or more.", "A Bader charge is not an oxidation state: in a salt it's usually smaller, and in an alloy it also counts how the atoms share the space.", "Our own script averages the atoms' charges, and gives any maximum of the density on a bond between two like atoms of a non-metal or metalloid to those atoms.", "Electrons between the atoms, as in an electride, count as an atom's unless the density has a maximum there.", "The values leave out spin–orbit coupling.", "The remaining notes are on the crystal's structure and ground state.", "r²SCAN puts grey tin, the reference for Sn, about 0.1 eV per atom too far below white tin, the metal (against the real difference in Mehl et al., arXiv:2010.07168). So a metal's formation energy can be about 0.1 eV too high for each Sn atom, as our fit to measured intermetallics also finds, with a wide scatter. That changes its energy above the hull only where elemental Sn is a competing phase."], "structure": {"cell": {"a": 4.278, "c": 27.165}, "sites": [["Mg", "3a", 0, 0, 0], ["Ni", "6c", 0, 0, 0.1012], ["Sn", "6c", 0, 0, 0.201], ["Sn", "6c", 0, 0, 0.3962]], "relaxed_in": "r²SCAN", "starting_structure": "a calculated one from the Open Quantum Materials Database"}, "values": {"mean_charges_e": {"Mg": 1.54, "Ni": -0.69, "Sn": -0.04}, "charges_of_unlike_sites_e": {"Sn1": 0.3, "Sn2": -0.37}, "mean_basin_volumes_Å3": {"Mg": 7.1, "Ni": 16.3, "Sn": 25.9}}, "ground_state": {"method": "r²SCAN", "program": "our DFT code", "energy_above_hull_meV_per_atom": 4, "magnetic_order": "none"}, "run_times": {"this_property": ["Our DFT code, r²SCAN single point with Bader charges (7 atoms, 722 k-points): 22 s on 4 vCPUs (AMD EPYC)."]}}